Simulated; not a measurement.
{"property": "adsorption energy", "adsorbate": "SiH2Cl2", "adsorbate_name": "dichlorosilane", "adsorbate_formula": "H2Cl2Si", "surface": "bare NiO(100)", "series": ["Adsorption of the chlorosilanes on bare NiO(100), changing the number of Cl", "Adsorption of SiH2Cl2 on bare oxides, changing the oxide"], "definition": "The energy of the slab with one adsorbate, less those of the relaxed clean slab and the free adsorbate, so that a negative one means binding. It has no zero-point, thermal or spin–orbit term.", "method": "Plane-wave PAW DFT, with a dipole correction and Gaussian smearing of 0.01 eV, extrapolated to none. r²SCAN+rVV10 relaxed the slabs at a cutoff of 570 eV with the Γ point. rev-vdW-DF2, RPBE-D3 and HSE06-D3 are self-consistent single points on those structures, at 510 eV. D3 is the dftd3 library's, with zero damping for RPBE and Becke–Johnson damping for HSE06. The free adsorbate is in a box, at Γ. The DFT code's cutoffs are the middle of a smooth edge, and its single points have its search for lower electronic states. Its runs with the adsorbate are spin-polarised, with a free moment.", "slab": "The slab was cut from the bulk crystal, with 3 planes, of which the lowest is held. Its (111) planes of Ni have opposed moments, and the lattice is cubic, at that state's relaxed volume. Its back is bare and relaxed. Its cell has 48 Ni and 48 O, and one adsorbate on one side, which is 0.73 per nm².", "search": "The learned potential PET-MAD with D3, the learned potential PET-OMat with D3 and another learned potential proposed poses from 288 starts and 96 further moves. DFT took a few steps in 10 trials, and went on to relax 3. The search was for the whole molecule, and didn't look for its reactions, whose products may lie much lower. Starts were put in contact, so a barrier may lie between the gas and a structure here.", "known_errors": "Against 25 measured energies of small molecules on bare MgO, TiO₂ and ZnO, r²SCAN+rVV10 passed our check. It missed them by 0.12 eV on average (20% of their mean), always binding too strongly, and changes between like cases by 0.08 eV (23%). The other methods' errors in the energies were 9% in rev-vdW-DF2, 17% in RPBE-D3, 24% in HSE06-D3 and 19% in ωB97M-V. None of those adsorbates had Cl or Si, so this case counts as unchecked. In 76 adsorptions of molecules on silicon and, less often, its oxide and nitride, mostly weak ones, the mean differences from our values corrected to CCSD(T) were 8% (0.05 eV) for r²SCAN+rVV10, 10% for rev-vdW-DF2, 12% for ωB97M-V, 15% for RPBE-D3 and 17% for HSE06-D3. In 70 random cases, two searches that were at least as thorough as this one differed by over 0.05 eV in five (by up to 1.2 eV, or about 50%), and in a sixth only one of them found a minimum with the molecule whole. So a lower structure is missed in a few per cent or more. In 25 cases, 1.3 to 2 times the area moved the energy by 0.02 eV on average (1%), and 0.19 at most. In 27 cases on nine crystalline faces, a slab half as thick again moved it by 0.01 eV on average (1%) and 0.08 at most, but on rutile TiO₂(110) the thickness moved it by up to 0.3 eV (12%).", "notes": ["No Hubbard U is applied to Ni."], "adsorption_energy_eV": {"r²SCAN+rVV10": -1.68, "rev-vdW-DF2": -1.51, "RPBE-D3": -1.48, "HSE06-D3": -1.76}, "agreement": "The 4 functionals agree on the sign. They span 0.28 eV, or 17% of r²SCAN+rVV10's value.", "log10_of_the_desorption_rate_per_s": {"about": "Only an estimate, which takes the binding energy for the barrier. Its prefactor of 1e16 per second is assumed, and could be off by two or three powers of ten. Each 0.1 eV of error in the energy is about another, and r²SCAN+rVV10 mostly binds too strongly, so the true rate is probably higher, and may lie outside the range. A reaction may come first.", "150 °C": {"r²SCAN+rVV10": -4, "range_over_the_functionals": [-5, -2]}, "300 °C": {"r²SCAN+rVV10": 1, "range_over_the_functionals": [1, 3]}}, "in_r²SCAN+rVV10": {"geometry": {"about": "A bond here is a distance within 0.4 Å of the sum of two covalent radii, or 0.3 Å with H.", "binding": "Its Si is bonded to 1 O of the surface; 2 of its Cl are each bonded to 1 Ni of the surface.", "bonds_to_the_surface": {"adsorbate Si (which had bonds to 2 Cl and 2 H) to surface O (which had bonds to 5 Ni)": {"ang": [1.68], "bond_index_ICOBI": [0.75]}, "adsorbate Cl (which had bonds to 1 Si) to surface Ni (which had bonds to 5 O)": {"ang": [2.33, 2.33], "bond_index_ICOBI": [0.26, 0.26]}}, "height_of_its_lowest_Si_over_the_outermost_Ni_and_O_ang": 2.17, "its_most_changed_bonds_free_and_adsorbed_ang": {"Si–Cl": [[2.04, 2.319], [2.04, 2.318]], "Si–H": [[1.473, 1.476], [1.473, 1.475]]}, "largest_move_in_the_slab_but_for_H_ang": {"O": 0.5}, "shortest_distance_to_its_periodic_images_ang": 9.07}, "parts_of_the_energy_eV": {"straining_the_slab": 0.98, "straining_the_adsorbate": 3.19, "joining_the_two_in_those_shapes": -5.85}, "rVV10's_term_within_the_whole_eV": -0.4, "bader_charges_e": {"net_on_the_adsorbate's_atoms": 0.14, "at_its_closest_bonds_before_and_after": {"adsorbate Si (which had bonds to 2 Cl and 2 H)": [2.91, 2.93], "surface O (which had bonds to 5 Ni)": [-1.25, -1.52], "adsorbate Cl (which had bonds to 1 Si)": [-0.78, -0.72], "surface Ni (which had bonds to 5 O)": [1.25, 1.24]}}, "dipole_of_the_free_adsorbate_debye": 1.12, "shift_of_the_vacuum_level_on_adsorption_eV": 0.68, "moments_muB": {"free_adsorbate": 0.0, "clean_slab": 0.0, "slab_with_the_adsorbate": 0.0, "of_which_on_the_adsorbate_by_hirshfeld": 0.0, "sum_of_the_slab's_atoms'_sizes_clean_and_covered": [77.9, 78.0]}, "vibrations": {"about": "Harmonic and unscaled. The slab is fixed but for atoms bonded to the adsorbate (unless 6.5 or more times as heavy as their partner), so some modes are partly the slab's. The zero-point change is with all of it fixed. The adsorbed list has only modes with over 12% of their kinetic energy on the adsorbate, so it may lack the Si–O stretching against the surface, in which mostly the slab's lighter atom moves. Modes against the surface are rough, and those under 100 cm⁻¹ aren't listed.", "free_per_cm": [2277, 2264, 956, 874, 713, 596, 584, 522, 186], "adsorbed_per_cm": [2247, 2195, 958, 939, 788, 752, 618, 379, 309, 272, 260, 232, 216, 214, 201, 186, 163, 143, 110], "change_of_zero_point_energy_on_adsorption_eV": 0.03}, "other_relaxed_structures": [{"binding": "Its Si is bonded to 1 O of the surface; 2 of its Cl are each bonded to 1 Ni of the surface; 1 of its H is bonded to 1 Ni of the surface.", "closest_bonds": ["adsorbate Si (which had bonds to 2 Cl and 2 H) to surface O (which had bonds to 5 Ni), 1.68 Å", "adsorbate Cl (which had bonds to 1 Si) to surface Ni (which had bonds to 5 O), 2.34 Å"], "energy_from_the_same_zero_eV": -1.65}], "structure": {"about": "In Å, from the slab's nearest atom, with z along the outward normal.", "cell_ang": [[11.737, 0.0, 0.0], [0.0, 11.737, 0.0], [0.0, 0.0, 25.0]], "adsorbate": ["Si 0.01 0.01 1.68", "H -0.94 -0.95 2.28", "H 0.97 0.98 2.24", "Cl 1.64 -1.62 1.94", "Cl -1.63 1.63 1.94"], "nearest_atoms_of_the_slab": ["O 0.00 0.00 0.00", "Ni 1.56 -1.54 -0.40", "Ni -1.54 1.55 -0.40", "Ni 1.53 1.53 -0.48", "Ni -1.53 -1.52 -0.49", "O -2.97 2.98 -0.56", "O 2.98 -2.97 -0.56", "O 2.95 0.03 -0.52", "O 0.03 2.94 -0.52", "O -2.94 -0.03 -0.53", "O -0.02 -2.94 -0.53", "Ni 4.41 -1.47 -0.51", "Ni -1.47 4.41 -0.51", "Ni -4.40 1.47 -0.51", "Ni 1.47 -4.40 -0.51"]}}, "orbital_levels_from_the_vacuum_eV": {"about": "A thin slab's edges differ from a thick crystal's, and may be those of either face. An empty level within 1.2 eV of the vacuum is left out.", "r²SCAN+rVV10": {"clean_slab_over_the_whole_zone": {"highest_filled": -4.78, "lowest_empty": -2.9}, "free_adsorbate": {"highest_filled": -8.08}, "with_the_adsorbate_on_the_mesh": {"highest_filled": -5.39, "lowest_empty": -3.68, "shares_of_those_on_the_adsorbate": [0.0, 0.01]}}, "HSE06": {"clean_slab_over_the_whole_zone": {"highest_filled": -5.59, "lowest_empty": -2.0}, "free_adsorbate": {"highest_filled": -8.72}, "with_the_adsorbate_on_the_mesh": {"highest_filled": -6.34, "lowest_empty": -2.73, "shares_of_those_on_the_adsorbate": [0.0, 0.03]}}}, "runs_below": "They are those on the slab with its adsorbate, and any that ran out of memory. The references' had like inputs, and are left out with their warnings. The first steps were stopped after six on purpose, which the DFT code can call a failure.", "run_times": ["relaxations with a learned potential, and not DFT (101 atoms): 7 s on one shared H100.", "search for poses with the learned potential PET-MAD-S 1.6.0 and D3 (101 atoms): 845 s on 16 vCPUs (Intel Xeon).", "search for poses with the learned potential PET-OMat-S 1.0.0 and D3 (101 atoms): 925 s on 16 vCPUs (AMD EPYC).", "r²SCAN+rVV10 first steps from several poses in the DFT code, 3 runs (101 atoms): 386 to 899 s each on 8 vCPUs (AMD EPYC, Intel Xeon).", "r²SCAN+rVV10 relaxation, 2 runs (101 atoms): 292 to 712 s each on 8 vCPUs (Intel Xeon).", "r²SCAN+rVV10 forces at displaced structures, for vibrations, in the DFT code (101 atoms): 2,672 s on 8 vCPUs (AMD EPYC).", "r²SCAN+rVV10 single point, 2 runs (101 atoms): 277 to 618 s each on 8 vCPUs (AMD EPYC).", "rev-vdW-DF2 and RPBE single points (101 atoms): 559 s on 8 vCPUs (Intel Xeon).", "run in the DFT code that needed more memory: 1,355 s on 8 vCPUs (Intel Xeon).", "HSE06 single point (101 atoms): 1,004 s on 16 vCPUs (Intel Xeon)."]}